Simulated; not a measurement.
{"formula": "MnNi2Rh", "space_group": "I-4m2", "property": "altermagnetism and spin splitting", "method": {"name": "r²SCAN", "program": "dft", "known_error": "Its classing of a given order agreed with a second analysis for all 137 antiferromagnets in our tests, so it is as sure as the calculated order and structure."}, "notes": ["The remaining notes are on the crystal's structure and ground state.", "r²SCAN can give a metal moments that are too large, or that the real one lacks, and can choose the wrong order."], "structure": {"cell": {"a": 3.632, "c": 7.316}, "sites": [["Mn", "2a", 0, 0, 0], ["Ni", "2b", 0, 0, 0.5], ["Ni", "2c", 0, 0.5, 0.25], ["Rh", "2d", 0, 0.5, 0.75]], "relaxed_in": "r²SCAN", "starting_structure": "a calculated one from the Alexandria database"}, "values": {"is_altermagnet": false, "largest_spin_moment_within_a_sphere_μB": 3.56}, "ground_state": {"method": "r²SCAN", "program": "dft", "energy_above_hull_meV_per_atom": 59, "magnetic_order": "antiferromagnetic"}, "notes_on_the_results": {"notes": ["In the calculated order, spins are parallel out to 3.63 Å, and opposed in all of the Mn–Ni1 pairs at 3.66 Å and in all of the Mn–Mn pairs at 4.47 Å. An element's sites are numbered as they come in the structure. The real crystal's pattern can be another.", "It isn't an altermagnet, since a translation takes one spin's atoms to the other's, which makes the two spins' bands the same at every k-point. None of the orders that were searched is one."]}}